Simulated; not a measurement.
{"formula": "BaCaZnO3", "space_group": "Cmcm", "property": "band gap under pressure", "method": {"name": "r²SCAN, from cells of slightly less and more volume with the shape and atoms relaxed, at 0 K", "program": "dft", "known_error": "In our tests of r²SCAN on nine mostly stiff crystals without moments, the gap's dE/d ln V was on average 1.0 eV from the measured one and its dE/dP 7 meV per GPa, though a soft crystal's error per GPa can be many times that."}, "notes": ["The remaining notes are on the crystal's structure and ground state.", "The gap in r²SCAN is typically 20 to 30% too narrow, by our tests."], "caution": "Some of these results are doubtful; see the notes after them.", "structure": {"cell": {"a": 3.517, "b": 11.813, "c": 9.103}, "sites": [["Ba", "4c", 0, 0.254, 0.25], ["Ca", "4a", 0, 0, 0], ["Zn", "4c", 0, 0.5268, 0.25], ["O", "4c", 0, 0.9373, 0.25], ["O", "8f", 0, 0.3779, 0.5789]], "relaxed_in": "r²SCAN", "starting_structure": "a calculated one from the Alexandria database"}, "values": {"gap_slope_with_pressure_meV_per_GPa": 73.3, "gap_slope_with_log_volume_eV": -4.54, "least_direct_gap_slope_with_log_volume_eV": -4.54, "hydrostatic_bulk_modulus_GPa": 61.9}, "ground_state": {"method": "r²SCAN", "program": "dft", "energy_above_hull_meV_per_atom": 86, "band_gap_eV": 3.36, "magnetic_order": "none"}, "notes_on_the_results": {"notes": ["With 2% less and more volume (steps of 0.02 in ln V), and the shape and atoms relaxed, the pressure changes by +1.35 and −1.12 GPa, which is a bulk modulus of 61.9 GPa. Each 1% of volume changes a by 0.07%, b by 0.29% and c by 0.64%.", "The r²SCAN gap changes by +89 meV when squeezed and by −93 meV when stretched, so dE/d ln V is −4.54 eV and dE/dP is 73.3 meV per GPa.", "The gap stays direct, so the least direct gap has nearly the same slope.", "In this method a strain lowers the structure's energy, so it is mechanically unstable, and these results are for it with its symmetry kept."]}, "run_times": {"this_property": ["r²SCAN relaxation in a fixed cell, 8 runs (12 atoms, 192 k-points): from 8 s (4 steps) to 16 s (3 steps) on 16 vCPUs, summing to 96 s.", "r²SCAN single point with band energies, 3 runs (12 atoms, 81 k-points): from 11 s (bands at 28 k-points) to 13 s (bands at 48 k-points) on 4 vCPUs (AMD EPYC), summing to 37 s.", "Together these used 28 vCPU-minutes."]}}